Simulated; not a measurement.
{"formula": "Sc4IrCu3", "space_group": "P4/mmm", "property": "orbital make-up of the electronic states", "method": {"name": "r²SCAN, with Löwdin's projections of the states", "program": "our DFT code", "known_error": "In our tests on 61 crystals, our DFT code and VASP agreed within 0.05 eV on a centre and 1 point on a share nine times in ten, but another choice of orbitals often changes a share by 10 to 60% of itself, and typically moves a centre by 0.1 eV, or by 0.3 for an early metal's d and 0.7 for a metal's p."}, "notes": ["Our DFT code projects the states on free atoms' orbitals, made orthogonal by Löwdin's method, and our own script averages over energy, so counts and shares are approximate.", "A shell's centre is the mean energy of the middle 80% of its filled states, over all its element's atoms, and its marks are the means around their 10% and 90% points. Its count includes its share of the bonds, so a formally empty shell has one too.", "Energies are from the Fermi level, and states are counted down to −12 eV, or −17 for Sc 3d. A shell may have gaps between its marks, so its centre is a mean and needn't be a level. Weight in a distant band can pull a mark far out, and the centre too.", "Densities of states are of both spins, and are converged to about 5%, except beside narrow peaks and in dips. Those at the Fermi level are averaged over about 0.1 eV, so beside a steep edge they take in its tail.", "The rest of the states lies in shells that aren't named, such as most elements' outer s, or in no orbital, as between the atoms. Most metals' empty p shells aren't projected on, so their neighbours' counts and shares take in part of that weight.", "The d shell of Sc is wide enough to take in part of the neighbours' states, so its weight in the filled states and at the Fermi level can be too high.", "These states are calculated without spin–orbit coupling, which would split Ir 5d."], "values": {"filled_shells": {"Sc 3d": {"electrons_per_atom": 1.9, "centre_eV": -2.2, "lower_mark_eV": -4.3, "upper_mark_eV": -0.3}, "Ir 5d": {"electrons_per_atom": 8.1, "centre_eV": -3.04, "lower_mark_eV": -4.1, "upper_mark_eV": -1.9}, "Cu 3d": {"electrons_per_atom": 9.7, "centre_eV": -3.34, "lower_mark_eV": -3.9, "upper_mark_eV": -2.6}}, "states_at_the_fermi_level_per_eV_per_atom": 0.62, "mean_states_per_eV_per_atom_in_ranges_from_the_fermi_level": {"−1.5 to 0 eV": 0.51, "−0.3 to 0 eV": 0.6, "0 to 0.3 eV": 0.66, "0 to 1.5 eV": 0.73}, "shares_at_the_fermi_level_percent": {"Sc 3d": 55, "Cu 3d": 7, "Ir 5d": 5, "the rest": 32}, "states_at_the_fermi_level_per_eV_per_atom_of_its_element": {"Sc 3d": 0.68, "Ir 5d": 0.27, "Cu 3d": 0.12}}, "structure": {"cell": {"a": 4.557, "c": 6.493}, "sites": [["Sc", "4i", 0, 0.5, 0.2468], ["Ir", "1a", 0, 0, 0], ["Cu", "1b", 0, 0, 0.5], ["Cu", "1c", 0.5, 0.5, 0], ["Cu", "1d", 0.5, 0.5, 0.5]], "relaxed_in": "r²SCAN", "starting_structure": "a calculated one from the Alexandria database"}, "ground_state": {"method": "r²SCAN", "program": "our DFT code", "energy_above_hull_meV_per_atom": 10, "magnetic_order": "none"}, "notes_on_the_results": {"notes": ["Within 1.5 eV of the Fermi level the density of states, per eV and atom and averaged over about 0.1 eV, is highest (1.15) at the upper end of that range. Within 1.5 eV of the Fermi level it is lowest (0.22) at −1.45 eV.", "The remaining notes are on the crystal's structure and ground state.", "The crystal lies 10 meV per atom above another structure of this formula, one built by analogy with a form of Sc₄Cu₃Ga, in space group R-3m."]}, "run_times": {"this_property": ["Our DFT code, r²SCAN single point with density of states (8 atoms, 384 k-points, 2,250-point k-mesh for the density of states): 15 s on 16 vCPUs (AMD EPYC)."]}}